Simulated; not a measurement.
{"series": "Responses to fields and strains: AlN with 8 X on cation sites and 8 Hf on cation sites, in a cell of 48 formula units, as a film at +3% strain", "what_changes": "the element X", "about": "These values are gathered from the members' own records, and the series may have further members that aren't given here. A pair of members is compared in the methods that have both. The methods disagree on it if two put it in opposite orders, each by more than any stated margin, and it's otherwise too close to tell if one is within that margin. Signs are counted likewise. A percentage is null where the mean size is within the margin. Agreement between methods doesn't show that they're right.", "quantities": [{"quantity": "the wurtzite phase's static permittivity along c", "methods_and_checks": ["DFT, for one domain at 0 K, from structures that the learned potential PET-MAD proposed. Each functional has its own relaxations. Against measurements, the static permittivity of stress-free cells in r²SCAN+rVV10 had errors of −35 to +15% (9 values) in AlN and its alloys."], "members": [{"member": "Mg", "r²SCAN+rVV10": 14.5, "r²SCAN": 14.32, "PBEsol": 16.02, "LDA": 15.86}, {"member": "Ca", "r²SCAN+rVV10": 13.46, "r²SCAN": 13.5, "PBEsol": 14.66, "LDA": 14.44}, {"member": "Zn", "r²SCAN+rVV10": 14.82, "r²SCAN": 14.79, "PBEsol": 16.22, "LDA": 15.84}], "agreement": {"margin": 0.05, "all methods": {"on_each_member's_sign": {"agree": 3, "disagree": 0}, "on_each_pair's_order": {"agree": 2, "disagree": 0, "too_close_to_tell": 1}}, "r²SCAN against r²SCAN+rVV10": {"on_each_member's_sign": {"agree": 3, "disagree": 0}, "on_each_pair's_order": {"agree": 3, "disagree": 0}, "mean_difference": -0.0567, "mean_absolute_difference_as_percent_of_the_mean_size": 0.6, "mean_absolute_difference_in_changes_between_members_as_percent_of_their_mean_size": 16.2}, "PBEsol against r²SCAN+rVV10": {"on_each_member's_sign": {"agree": 3, "disagree": 0}, "on_each_pair's_order": {"agree": 3, "disagree": 0}, "mean_difference": 1.37, "mean_absolute_difference_as_percent_of_the_mean_size": 9.6, "mean_absolute_difference_in_changes_between_members_as_percent_of_their_mean_size": 23.5}, "LDA against r²SCAN+rVV10": {"on_each_member's_sign": {"agree": 3, "disagree": 0}, "on_each_pair's_order": {"agree": 2, "disagree": 0, "too_close_to_tell": 1}, "mean_difference": 1.12, "mean_absolute_difference_as_percent_of_the_mean_size": 7.9, "mean_absolute_difference_in_changes_between_members_as_percent_of_their_mean_size": 27.9}}}, {"quantity": "the wurtzite phase's e33, in C/m²", "methods_and_checks": ["DFT, for one domain at 0 K, from structures that the learned potential PET-MAD proposed. Each functional has its own relaxations. Against measurements, the constants e of stress-free cells in r²SCAN+rVV10 had errors of −13 to +24% (14 values) in AlN and its alloys."], "members": [{"member": "Mg", "r²SCAN+rVV10": 3.51, "r²SCAN": 3.4, "PBEsol": 3.76, "LDA": 3.91}, {"member": "Ca", "r²SCAN+rVV10": 2.53, "r²SCAN": 2.41, "PBEsol": 2.76, "LDA": 2.95}, {"member": "Zn", "r²SCAN+rVV10": 3.04, "r²SCAN": 2.95, "PBEsol": 3.23, "LDA": 3.32}], "agreement": {"margin": 0.015, "all methods": {"on_each_member's_sign": {"agree": 3, "disagree": 0}, "on_each_pair's_order": {"agree": 3, "disagree": 0}}, "r²SCAN against r²SCAN+rVV10": {"on_each_member's_sign": {"agree": 3, "disagree": 0}, "on_each_pair's_order": {"agree": 3, "disagree": 0}, "mean_difference": -0.107, "mean_absolute_difference_as_percent_of_the_mean_size": 3.5, "mean_absolute_difference_in_changes_between_members_as_percent_of_their_mean_size": 3.1}, "PBEsol against r²SCAN+rVV10": {"on_each_member's_sign": {"agree": 3, "disagree": 0}, "on_each_pair's_order": {"agree": 3, "disagree": 0}, "mean_difference": 0.223, "mean_absolute_difference_as_percent_of_the_mean_size": 7.4, "mean_absolute_difference_in_changes_between_members_as_percent_of_their_mean_size": 6.1}, "LDA against r²SCAN+rVV10": {"on_each_member's_sign": {"agree": 3, "disagree": 0}, "on_each_pair's_order": {"agree": 3, "disagree": 0}, "mean_difference": 0.367, "mean_absolute_difference_as_percent_of_the_mean_size": 12.1, "mean_absolute_difference_in_changes_between_members_as_percent_of_their_mean_size": 14.3}}}, {"quantity": "the wurtzite phase's d33 with its plane clamped, in pm/V", "methods_and_checks": ["DFT, for one domain at 0 K, from structures that the learned potential PET-MAD proposed. Each functional has its own relaxations. Against measurements, the constants d of stress-free cells in r²SCAN+rVV10 had errors of −22 to +28% (9 values) in AlN and its alloys."], "members": [{"member": "Mg", "r²SCAN+rVV10": 23.07, "r²SCAN": 21.89, "PBEsol": 29.12, "LDA": 29.41}, {"member": "Ca", "r²SCAN+rVV10": 14.79, "r²SCAN": 13.88, "PBEsol": 18.5, "LDA": 19.35}, {"member": "Zn", "r²SCAN+rVV10": 15.34, "r²SCAN": 14.84, "PBEsol": 18.17, "LDA": 17.59}], "agreement": {"margin": 0.05, "all methods": {"on_each_member's_sign": {"agree": 3, "disagree": 0}, "on_each_pair's_order": {"agree": 2, "disagree": 1}}, "r²SCAN against r²SCAN+rVV10": {"on_each_member's_sign": {"agree": 3, "disagree": 0}, "on_each_pair's_order": {"agree": 3, "disagree": 0}, "mean_difference": -0.863, "mean_absolute_difference_as_percent_of_the_mean_size": 4.9, "mean_absolute_difference_in_changes_between_members_as_percent_of_their_mean_size": 8.2}, "PBEsol against r²SCAN+rVV10": {"on_each_member's_sign": {"agree": 3, "disagree": 0}, "on_each_pair's_order": {"agree": 2, "disagree": 1}, "mean_difference": 4.2, "mean_absolute_difference_as_percent_of_the_mean_size": 23.7, "mean_absolute_difference_in_changes_between_members_as_percent_of_their_mean_size": 38.9}, "LDA against r²SCAN+rVV10": {"on_each_member's_sign": {"agree": 3, "disagree": 0}, "on_each_pair's_order": {"agree": 2, "disagree": 1}, "mean_difference": 4.38, "mean_absolute_difference_as_percent_of_the_mean_size": 24.7, "mean_absolute_difference_in_changes_between_members_as_percent_of_their_mean_size": 49.4}}}, {"quantity": "the wurtzite phase's thickness coupling kt², in %", "methods_and_checks": ["DFT, for one domain at 0 K, from structures that the learned potential PET-MAD proposed. Each functional has its own relaxations. Against measurements, the coupling of stress-free cells in r²SCAN+rVV10 had errors of −4 to +94% (7 values) in AlN and its alloys."], "members": [{"member": "Mg", "r²SCAN+rVV10": 38.7, "r²SCAN": 37.0, "PBEsol": 43.6, "LDA": 45.0}, {"member": "Ca", "r²SCAN+rVV10": 23.9, "r²SCAN": 21.8, "PBEsol": 28.2, "LDA": 30.8}, {"member": "Zn", "r²SCAN+rVV10": 26.2, "r²SCAN": 25.0, "PBEsol": 29.0, "LDA": 29.4}], "agreement": {"margin": 0.15, "all methods": {"on_each_member's_sign": {"agree": 3, "disagree": 0}, "on_each_pair's_order": {"agree": 2, "disagree": 1}}, "r²SCAN against r²SCAN+rVV10": {"on_each_member's_sign": {"agree": 3, "disagree": 0}, "on_each_pair's_order": {"agree": 3, "disagree": 0}, "mean_difference": -1.67, "mean_absolute_difference_as_percent_of_the_mean_size": 5.6, "mean_absolute_difference_in_changes_between_members_as_percent_of_their_mean_size": 6.1}, "PBEsol against r²SCAN+rVV10": {"on_each_member's_sign": {"agree": 3, "disagree": 0}, "on_each_pair's_order": {"agree": 3, "disagree": 0}, "mean_difference": 4.0, "mean_absolute_difference_as_percent_of_the_mean_size": 13.5, "mean_absolute_difference_in_changes_between_members_as_percent_of_their_mean_size": 14.2}, "LDA against r²SCAN+rVV10": {"on_each_member's_sign": {"agree": 3, "disagree": 0}, "on_each_pair's_order": {"agree": 2, "disagree": 1}, "mean_difference": 5.47, "mean_absolute_difference_as_percent_of_the_mean_size": 18.5, "mean_absolute_difference_in_changes_between_members_as_percent_of_their_mean_size": 25.0}}}, {"quantity": "the wurtzite phase's C33, in GPa", "methods_and_checks": ["DFT, for one domain at 0 K, from structures that the learned potential PET-MAD proposed. Each functional has its own relaxations. Against measurements, the stiffness of stress-free cells in r²SCAN+rVV10 had errors of −16 to +14% (19 values) in AlN and its alloys."], "members": [{"member": "Mg", "r²SCAN+rVV10": 152.0, "r²SCAN": 155.0, "PBEsol": 129.0, "LDA": 133.0}, {"member": "Ca", "r²SCAN+rVV10": 171.0, "r²SCAN": 173.0, "PBEsol": 149.0, "LDA": 152.0}, {"member": "Zn", "r²SCAN+rVV10": 198.0, "r²SCAN": 199.0, "PBEsol": 178.0, "LDA": 188.0}], "agreement": {"margin": 1.5, "all methods": {"on_each_member's_sign": {"agree": 3, "disagree": 0}, "on_each_pair's_order": {"agree": 3, "disagree": 0}}, "r²SCAN against r²SCAN+rVV10": {"on_each_member's_sign": {"agree": 3, "disagree": 0}, "on_each_pair's_order": {"agree": 3, "disagree": 0}, "mean_difference": 2.0, "mean_absolute_difference_as_percent_of_the_mean_size": 1.2, "mean_absolute_difference_in_changes_between_members_as_percent_of_their_mean_size": 4.3}, "PBEsol against r²SCAN+rVV10": {"on_each_member's_sign": {"agree": 3, "disagree": 0}, "on_each_pair's_order": {"agree": 3, "disagree": 0}, "mean_difference": -21.7, "mean_absolute_difference_as_percent_of_the_mean_size": 12.5, "mean_absolute_difference_in_changes_between_members_as_percent_of_their_mean_size": 6.5}, "LDA against r²SCAN+rVV10": {"on_each_member's_sign": {"agree": 3, "disagree": 0}, "on_each_pair's_order": {"agree": 3, "disagree": 0}, "mean_difference": -16.0, "mean_absolute_difference_as_percent_of_the_mean_size": 9.2, "mean_absolute_difference_in_changes_between_members_as_percent_of_their_mean_size": 19.6}}}]}